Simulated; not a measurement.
{"formula": "Cs5AcO4", "space_group": "C2/m", "property": "relaxed structure and formation energy", "method": {"name": "r²SCAN+rVV10", "program": "dft", "known_error": "On compounds with a large volume per atom in our tests, it missed measured formation enthalpies by 0.06 eV per atom and volumes by 1.7% on average."}, "notes": ["A learned potential took the relaxation's first steps, and DFT finished it. No distortion of lower symmetry was looked for, except any that an order of spins or orbitals brings, so the crystal may be unstable against one.", "The values with spin–orbit coupling rest on a further run, with no atom moved. All the others leave it out.", "The hull is built from a list of measured and predicted phases of these elements, in the same method. Most of those were relaxed by a learned potential and then loosely by DFT, which in a few left the potential's cell as it was.", "A label such as Cs1 counts that element's sites, in the structure's order.", "The formation energy is relative to bcc Cs, fcc Ac and O₂ molecules.", "Actinium has no stable isotope, so this crystal is radioactive.", "The gap in r²SCAN+rVV10 is typically 20 to 30% too narrow, by our tests.", "With spin–orbit coupling a gap in r²SCAN+rVV10 is usually too narrow, so it needn't be nearer the real one than the gap without."], "structure": {"cell": {"a": 18.112, "b": 3.939, "c": 8.014, "beta": 103.45}, "sites": [["Cs", "2a", 0, 0, 0], ["Cs", "4i", 0.3348, 0, 0.6573], ["Cs", "4i", 0.3374, 0, 0.1818], ["Ac", "2c", 0, 0, 0.5], ["O", "4i", 0.1446, 0, 0.5727], ["O", "4i", 0.4955, 0, 0.2884]], "relaxed_in": "r²SCAN+rVV10", "before_relaxation": {"source": "a calculated one from the Alexandria database", "space_group": "C2/m", "cell": {"a": 19.285, "b": 3.993, "c": 8.232, "beta": 102.68}, "sites": [["Cs", "2a", 0, 0, 0], ["Cs", "4i", 0.3414, 0, 0.6491], ["Cs", "4i", 0.3453, 0, 0.1913], ["Ac", "2c", 0, 0, 0.5], ["O", "4i", 0.1356, 0, 0.5697], ["O", "4i", 0.4979, 0, 0.2929]]}}, "values": {"formation_energy_eV_per_atom": -1.821, "energy_above_hull_meV_per_atom": 17, "cohesive_energy_eV_per_atom": 3.73, "band_gap_eV": 1.47, "gap_is_direct": false, "least_direct_gap_eV": 1.73, "density_g_per_cm3": 5.71, "volume_Å3_per_atom": 27.8, "magnetic_order": "none", "formation_energy_with_spin_orbit_eV_per_atom": -1.823, "band_gap_with_spin_orbit_eV": 1.26, "least_direct_gap_with_spin_orbit_eV": 1.62, "dimensions_of_bonding": 3, "is_polar": false, "nearest_neighbours_Å": {"Ac–O": 2.55, "Cs–O": 2.75}, "neighbours": {"Cs1": "4 O at 3.05 Å [CsO₄ square, angles 80 to 100°]", "Cs2": "4 O (2 at 2.78, 1 at 3.00 and 1 at 3.35 Å) [CsO₄, with angles of 79, 90, 99 and 177°]", "Cs3": "3 O (2 at 2.75 and 1 at 2.79 Å) [CsO₃, with angles of 81 and 92°]", "Ac": "6 O (2 at 2.55 and 4 at 2.59 Å) [AcO₆ octahedron, angles 81 to 99°]", "O1": "1 Ac at 2.55 Å and 5 Cs (2 at 2.75, 2 at 2.78 and 1 at 3.35 Å)", "O2": "2 Ac at 2.59 Å and 4 Cs (1 at 2.79, 1 at 3.00 and 2 at 3.05 Å)"}, "shortest_distances_of_other_pairs_Å": {"Cs–Cs": 3.82, "Ac–Ac": 3.94, "Cs–Ac": 3.94}, "lowest_mixture_of_other_formulas": [{"formula": "Cs2O", "space_group": "R-3m", "share_of_atoms": 0.6, "formation_energy_eV_per_atom": -1.195, "structure_is_from": "the Materials Project"}, {"formula": "CsAcO2", "space_group": "P6_3/mmc", "share_of_atoms": 0.4, "formation_energy_eV_per_atom": -2.803, "structure_is_by_analogy": true}], "energy_above_that_mixture_meV_per_atom": 17}, "notes_on_the_results": {"notes": ["Through its 6 O, Ac shares edges with 2 Ac. That count leaves out Cs.", "The strongest bonds, judged by their lengths, form a three-dimensional network, which would be layers without the Cs–O bonds of 3.35 Å or more.", "Another structure of this formula, one built by analogy with a form of Cs₅YO₄, in space group P2_1/c, lies 41 meV per atom above the crystal.", "No moments survive from a start with parallel spins.", "The band gap is indirect, from the zone-boundary point k = (0.5, 0.5, 0) to Γ. The least direct gap lies at Γ. Here k is in the reciprocal axes of the conventional cell."]}, "run_times": {"relaxation_and_ground_state": ["The learned potential PET-MAD, first guess at the structure, which DFT may not use (10 atoms): 14 s on 4 vCPUs (AMD EPYC).", "r²SCAN+rVV10 single point, 2 runs (10 atoms): 33 s (24 k-points) and 94 s (36 k-points, spin-polarised) on 4 vCPUs (Intel Xeon).", "r²SCAN+rVV10 single point (10 atoms, 150 k-points): 14 s on 16 vCPUs (Intel Xeon).", "r²SCAN+rVV10 relaxation (10 atoms, 36 k-points, 8 steps): 68 s on 16 vCPUs (Intel Xeon).", "r²SCAN+rVV10 single point with band energies (10 atoms, 36 k-points, bands at 99 k-points): 18 s on 16 vCPUs (Intel Xeon).", "r²SCAN+rVV10 single point with band energies (10 atoms, 36 k-points, bands at 27 k-points): 36 s on 4 vCPUs (Intel Xeon).", "r²SCAN+rVV10+SOC single point with band energies, 2 runs (10 atoms, 24 k-points): 58 s (bands at 11 k-points) and 3.6 min (with a search for the band edges over many further k-points) on 16 vCPUs (Intel Xeon).", "Together these used 1.9 vCPU-hours."]}}